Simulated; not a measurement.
{"formula": "Sc2TeSe2", "space_group": "Immm", "property": "core-level shift in X-ray photoemission", "of": {"line": "Se 3d", "reference": "2H-NbSe₂, in space group 194"}, "method": {"name": "r²SCAN without spin–orbit coupling, with a core electron taken out of one atom in a supercell of 40 atoms, and the valence electrons relaxed (ΔSCF). Our own script subtracts the reference crystal's result", "program": "VASP 6.6.1, with our DFT code and pydefect 0.10.1 for a charged supercell's images", "known_error": "In our tests on 31 lines of mostly covalent crystals with a gap and no oxygen or halogen, it missed the measured shifts by 0.3 eV on average, usually too high, and by about 0.9 in diamond, AlN and ZnS, while in ionic oxides most shifts were about 1 eV too high."}, "notes": ["The hole leaves the supercell charged. The screening part includes a correction of +0.20 eV for its periodic images, with the electrons' permittivity of 8.8 to 10.9 that our DFT code gives in r²SCAN.", "Counted from the valence band's top, as the known error's measurements of such crystals are too, a shift tells as much of that top as of the atom's charge. Counted from the Fermi level, as most spectra are, the line would lie higher by up to that top's real distance from the conduction band. The top is r²SCAN's, whose error differs between kinds of state, so a small shift between two crystals with unlike tops may be the functional's.", "If the valence band's top is mainly of the p states of Te, spin–orbit coupling would raise it, and the shift with it, by tenths of an eV.", "A positive shift is a higher binding energy than the reference's. The initial-state part is from the level's depth in the ground state, and the screening part is positive where the hole is screened less well than in the reference. Satellites, vibrations and surfaces are left out.", "The level's depth is from the crystal's own cell, and the screening part from two runs of the supercell with the same settings, with the hole and without. There the hole's atom is a species of its own, and the others may have softer PAW files.", "The reference was calculated at its measured structure.", "The remaining notes are on the crystal's structure and ground state.", "Without spin–orbit coupling, a narrow gap in r²SCAN+rVV10 of a compound of Sb, Te, Hg or Tl can be too wide as well as too narrow.", "With spin–orbit coupling a gap in r²SCAN+rVV10 is usually too narrow, so it needn't be nearer the real one than the gap without."], "structure": {"cell": {"a": 3.96, "b": 5.354, "c": 12.522}, "sites": [["Sc", "4i", 0, 0, 0.1687], ["Te", "2b", 0, 0.5, 0.5], ["Se", "4j", 0.5, 0, 0.3142]], "relaxed_in": "r²SCAN+rVV10", "starting_structure": "a calculated one, made by putting other elements into a structure from the Materials Project or the Crystallography Open Database and relaxing it with the learned potential PET-OMat"}, "values": {"binding_energy_from_the_valence_band_top_eV": 53.37, "binding_energy_shift_eV": 0.27, "initial_state_part_eV": -0.33, "screening_part_eV": 0.61, "counted_from": "the valence band's top", "reference_counted_from": "the Fermi level"}, "ground_state": {"method": "r²SCAN+rVV10", "program": "our DFT code", "energy_above_hull_meV_per_atom": 33, "magnetic_order": "none"}, "run_times": {"this_property": ["Our DFT code, r²SCAN DFPT permittivity and Born charges with their ground state (5 atoms, 240 k-points, further k-points of its own for the field's response): 23 s on 16 vCPUs (AMD EPYC).", "pydefect, image-charge correction: 2 s on 4 vCPUs (AMD EPYC).", "Its runs, timed or not, include those on its reference."]}}